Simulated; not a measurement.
{"formula": "LiNb2O5", "space_group": "Cmcm", "property": "optical response and colour of a metal", "method": {"name": "r²SCAN", "program": "dft", "known_error": "In our tests on 21 metals, its reflectance near 633 nm missed the measured one by 4 percentage points in the median, but by 19 to 28 in copper, TiN and AuAl₂, and in an earlier test by 38 in VN."}, "notes": ["The spectrum is that of independent particles, without local fields or spin–orbit coupling. The free electrons' damping isn't calculated, but taken as 0.1 eV. The transitions between bands are smeared by 0.1 eV, and their lifetimes, which would smooth peaks and dips, are left out.", "A reflectance is a flat surface's at normal incidence, and the colour is that of its mirror reflection in daylight. They and ε are means over polarisations. The film is free-standing and has that mean ε, and the sunlight is AM1.5G. The sphere is far smaller than the wavelength, and a value for a range is a mean over photon energy. The dip is the lowest clear local minimum from 390 to 750 nm, and its place is only rough.", "The lowest plasmon is taken as the first energy at which ε₁ rises through zero with an ε₂ under 2, or under 5 if that zero is sharp. The strongest peak of energy loss can lie far higher."], "values": {"unscreened_plasma_energy_of_free_electrons_eV": 1.9, "least_unscreened_plasma_energy_over_polarisations_eV": 0.25, "polarisation_of_plasmon_and_onset": "along a", "lowest_plasmon_eV": 2.17, "interband_onset_eV": null, "width_of_clear_window_above_plasmon_eV": 2.83, "reflectance_percent": {"450 nm": 7, "550 nm": 7, "633 nm": 49, "650 nm": 53}, "permittivity_at_633_nm": {"ε1": 1.1, "ε2": 0.46}, "dip_in_reflectance": {"wavelength_nm": 520, "reflectance_percent": 6}, "interband_ε2": {"0.5 eV": 3.2, "0.75 eV": 13, "1 eV": 14, "1.25 eV": 9.2, "1.5 eV": 2.0, "2 eV": 0.39, "3 eV": 0.01, "5 eV": 1.8}, "colour_CIELAB": {"L*": 43, "a*": 40, "b*": 18, "C*": 44}, "sunlight_absorbed_by_an_opaque_piece_percent": 64, "daylight_through_a_10_nm_film_percent": 96, "width_of_hyperbolic_range_eV": 0.77, "absorption_of_a_small_sphere_in_water_um2_per_um3": {"400 to 700 nm": 4.6, "700 to 1350 nm": 25}, "mean_interband_ε2_from_800_to_2500_nm": 9.3}, "structure": {"cell": {"a": 3.88, "b": 9.902, "c": 10.427}, "sites": [["Li", "4c", 0, 0.1774, 0.25], ["Nb", "8f", 0, 0.1374, 0.5741], ["O", "4c", 0, 0.7908, 0.25], ["O", "8f", 0, 0.0435, 0.1136], ["O", "8f", 0, 0.3149, 0.0533]], "relaxed_in": "r²SCAN", "starting_structure": "a calculated one from the Alexandria database"}, "ground_state": {"method": "r²SCAN", "program": "dft", "energy_above_hull_meV_per_atom": 50, "magnetic_order": "none"}, "notes_on_the_results": {"notes": ["The free electrons' plasma energy is 1.90 eV (3.2 along a, 0.3 along b and 0.7 along c). The plasmon is given for light polarised along a, where the crystal conducts best. With the transitions between bands, the lowest plasmon lies at 2.17 eV, where that polarisation's ε₁ rises through zero and ε₂, with the free electrons' part, is 0.38. By axis, the lowest plasmons are: 2.17 eV along a, none under 8 eV along b and 1.99 eV (a zero at 0.13 eV is too damped) along c.", "Up to 8 eV, the mean ε₂ of the transitions between bands has local peaks of 16 at 0.9 eV and 6.4 at 5.6 eV. For light polarised along a, the ε₂ of the transitions between bands is already over 1 at 0.3 eV, the lowest energy that is looked at, so no onset is given. But it falls under 1 higher up. Counting only energies below 5 eV, it stays there longest from 1.66 eV, and that stretch ends at 5.00 eV. It stays under 1 from the plasmon up to 5.00 eV, which is a clear window of 2.83 eV.", "At 633 nm, by axis, ε is −1.1 + 0.60i along a, 4.7 + 0.70i along b and −0.21 + 0.09i along c. Depending on the polarisation, it reflects 62% along a, 14% along b and 72% along c, a contrast of 58 points.", "Between 0.5 and 5 eV, a small sphere of it in water absorbs with its most prominent peak at 1.66 eV, where its cross-section for each volume is 116 μm² per μm³ and ε is −3.3 + 0.72i for the polarisation that absorbs most. The sphere's plasmon needs ε₁ near −3.5 and a small ε₂.", "From 1.30 eV to 2.07 eV the crystal is hyperbolic: ε₁ is negative for one polarisation and positive for another, and in both larger in size than ε₂. The loss matters least at 1.84 eV, where ε is −2.0 + 0.76i along a, 4.7 + 0.77i along b and −1.2 + 0.25i along c. Its lower end is set by the negative ε₁, and just beyond it ε is −10 + 10i along c. Its upper end is set by the negative ε₁, and just beyond it ε is −0.43 + 0.46i along a. The next widest such range is from 0.30 to 0.66 eV.", "Correlation, which makes the electrons of a narrow d band heavier, is left out, so the real plasma energies are probably lower. Its free electrons move almost only along one direction. Such a metal often opens a gap by a Peierls distortion, which needs a larger cell or less symmetry than the relaxation allows."]}, "run_times": {"this_property": ["r²SCAN single point with independent-particle optics (16 atoms, 324 k-points, 84 empty bands): 70 min on 4 vCPUs (Intel Xeon)."]}}